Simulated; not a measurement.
{"formula": "KSrSb", "space_group": "P4/nmm", "property": "spin–orbit splittings at the band edges", "method": {"name": "r²SCAN with spin–orbit coupling", "program": "dft", "known_error": "In our tests on 11 semiconductors with no atom heavier than tellurium, r²SCAN's split-off energies were typically 5% under the measured ones (in Carrier and Wei, arXiv:cond-mat/0403409), while its gaps are usually too narrow, and its spin splittings have had only one test against measurement (Sakano et al., arXiv:1205.3005)."}, "notes": ["The bands, and so the gap, were made self-consistent with spin–orbit coupling, with no atom moved.", "The crystal has an inversion, which with time reversal keeps every level twofold, so no band's spins are split.", "The remaining notes are on the crystal's structure and ground state.", "The gap in r²SCAN+rVV10 is typically 20 to 30% too narrow, by our tests.", "With spin–orbit coupling a gap in r²SCAN+rVV10 is usually too narrow, so it needn't be nearer the real one than the gap without."], "values": {"r²SCAN_gap_without_the_coupling_eV": 1.76, "r²SCAN_gap_with_the_coupling_eV": 1.64, "valence_top_at": "Z", "conduction_bottom_at": "Γ", "valence_spin_splitting_meV": 0, "valence_spin_splitting_coefficient_α_eV_Å": 0, "conduction_spin_splitting_meV": 0, "conduction_spin_splitting_coefficient_α_eV_Å": 0}, "structure": {"origin_choice": 2, "cell": {"a": 5.572, "c": 8.358}, "sites": [["K", "2c", 0.25, 0.25, 0.3751], ["Sr", "2a", 0.75, 0.25, 0], ["Sb", "2c", 0.25, 0.25, 0.7891]], "relaxed_in": "r²SCAN+rVV10", "starting_structure": "a calculated one from the Open Quantum Materials Database"}, "ground_state": {"method": "r²SCAN+rVV10", "program": "dft", "energy_above_hull_meV_per_atom": 65, "magnetic_order": "none"}, "notes_on_the_results": {"notes": ["Without the coupling, neither edge is a threefold level that lies clear of the other bands, so no split-off energy is given.", "The remaining notes are on the crystal's structure and ground state.", "The crystal lies 65 meV per atom above another structure of this formula, one from our own calculations in space group P6_3/mmc."]}, "run_times": {"this_property": ["r²SCAN single point, 2 runs (6 atoms): 6 s (36 k-points) and 7 s (150 k-points) on 4 vCPUs (Intel Xeon).", "r²SCAN single point with band energies, 2 runs (6 atoms, 36 k-points): 12 s (bands at 15 k-points) and 13 s (bands at 44 k-points) on 4 vCPUs (Intel Xeon).", "r²SCAN+SOC single point with band energies (6 atoms, 36 k-points, with a search for the band edges over many further k-points): 14 s on 16 vCPUs (Intel Xeon).", "Together these used 6.3 vCPU-minutes."]}}